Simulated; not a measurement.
{"formula": "Sr2Pd3ZnAl4", "space_group": "P-4m2", "property": "electric field gradients and quadrupole couplings", "method": {"name": "r²SCAN", "program": "dft", "known_error": "In our tests on 74 crystals, 83 quadrupole couplings of various elements lay typically 10% from the measured ones, and within 25% four times in five, though small ones can be far off."}, "caution": "Some of these results are doubtful; see the notes after them.", "values": {"sites": null}, "structure": {"cell": {"a": 4.432, "c": 10.295}, "sites": [["Sr", "2g", 0, 0.5, 0.2447], ["Pd", "1a", 0, 0, 0], ["Pd", "2g", 0, 0.5, 0.6256], ["Zn", "1b", 0.5, 0.5, 0], ["Al", "1c", 0.5, 0.5, 0.5], ["Al", "1d", 0, 0, 0.5], ["Al", "2g", 0, 0.5, 0.8758]], "relaxed_in": "r²SCAN", "starting_structure": "a calculated one from the Alexandria database"}, "ground_state": {"method": "r²SCAN", "program": "dft", "energy_above_hull_meV_per_atom": 49, "magnetic_order": "none"}, "notes_on_the_results": {"notes": ["The gradients are for atoms at rest. Vzz is the tensor's principal value of largest size, in 10²¹ V/m², and η its asymmetry. C_Q is the size of eQVzz/h, for ²⁷Al, which has spin 5/2 and Q = +146.6 mb (Stone, IAEA, INDC(NDS)-0833, 2021). A site's number counts its element's sites in the structure's order. None is given as a value, since a gradient at Al didn't settle.", "At Al1, Vzz = +0.23 along c and η = 0, so ²⁷Al has C_Q = 0.798 MHz and its highest NQR line at 0.239 MHz. A coarser mesh of k-points changes it by 18%.", "The gradient at Al2 didn't settle, since its Vzz of about +0.09 changes by 0.05 on a coarser mesh of k-points.", "At Al3, Vzz = −0.24 along c (towards a neighbouring Pd) and η = 0.75, so ²⁷Al has C_Q = 0.856 MHz and its highest NQR line at 0.236 MHz. A coarser mesh of k-points changes it by 18%.", "By Löwdin's projections, Al1's p orbital along the axis of Vzz holds 0.71 electrons, and the two across it 0.69 each on average; Al3's p orbital along the axis of Vzz holds 0.79 electrons, and the two across it 0.83 each on average. These counts move charge from anions to cations, so they compare only between sites with like neighbours, and to about 0.03 electron. In our tests an imbalance of under 0.2 electron followed the gradient poorly.", "Vzz at other sites: Sr +2.27, Pd1 +7.17, Pd2 −1.49, Zn +0.13.", "At another element's site that isn't called unsure, a coarser mesh of k-points may change the gradient by up to a quarter, or by 0.04 × 10²¹ V/m² where it is small."]}, "run_times": {"this_property": ["r²SCAN single point with electric field gradients, 2 runs (10 atoms): 14 s (968 k-points) and 18 s (1,960 k-points) on 16 vCPUs (AMD EPYC).", "r²SCAN single point (10 atoms, 432 k-points): 28 s on 4 vCPUs (AMD EPYC).", "Together these used 10 vCPU-minutes."]}}